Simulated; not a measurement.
{"formula": "Y2Ti3O9", "space_group": "Pnma", "property": "dielectric response", "method": {"name": "r²SCAN perturbation theory, at 0 K", "program": "dft", "known_error": "In our tests against measurements, in r²SCAN, electronic permittivities over 5, in transition metals' compounds, were typically 16% too high (12 crystals)."}, "notes": ["The indices and the reflectance, at normal incidence, hold well below the gap and above the vibrations, and the polarisability is by Clausius and Mossotti's relation. A single permittivity is a mean over directions, and the single index and the reflectance follow from the mean electronic permittivity. The principal indices are listed lowest first, and the birefringence is their spread.", "Tensors have x along a and y in the plane of a and b, and a Born tensor is that of the atom at its site's listed position, with a row for each direction of the field. An element's sites are numbered in the structure's order.", "The listed frequencies are harmonic, at Γ and transverse, with each degenerate set given once, and a negative one is imaginary. Stability away from Γ wasn't calculated.", "The remaining notes are on the crystal's structure and ground state.", "The gap in r²SCAN is typically 20 to 30% too narrow, by our tests."], "values": {"static_permittivity": null, "electronic_permittivity": 5.69, "ionic_permittivity": null, "refractive_index": 2.39, "principal_refractive_indices": [2.369, 2.386, 2.4], "birefringence": 0.031, "reflectance_below_the_gap": 0.167, "electronic_polarisability_Å3_per_formula_unit": 23.9, "static_permittivity_tensor": null, "electronic_permittivity_tensor": [[5.69, 0, 0], [0, 5.76, 0], [0, 0, 5.61]], "born_charges_e": [{"site": "Y1", "mean": 3.74, "tensor": [[3.54, 0, 0.28], [0, 3.8, 0], [0.27, 0, 3.87]]}, {"site": "Y2", "mean": 3.78, "tensor": [[3.86, 0, -0.24], [0, 3.63, 0], [-0.21, 0, 3.86]]}, {"site": "Ti1", "mean": 6.68, "tensor": [[5.95, 1.02, -0.51], [0.4, 7.16, -0.55], [0.56, 0.52, 6.94]]}, {"site": "Ti2", "mean": 6.6, "tensor": [[7.04, 0.58, 0.35], [0.33, 6.63, -0.6], [-0.54, 0.73, 6.14]]}, {"site": "O1", "mean": -2.95, "tensor": [[-2.05, 0, -0.34], [0, -4.25, 0], [-0.2, 0, -2.54]]}, {"site": "O2", "mean": -3.13, "tensor": [[-2.04, 0, 0.07], [0, -6.09, 0], [-0.09, 0, -1.26]]}, {"site": "O3", "mean": -3.12, "tensor": [[-1.38, 0, -0.19], [0, -5.45, 0], [0.02, 0, -2.53]]}, {"site": "O4", "mean": -3.06, "tensor": [[-3.68, 0.26, 1.56], [0.2, -2.13, 0.23], [1.4, 0.15, -3.35]]}, {"site": "O5", "mean": -3.02, "tensor": [[-3.69, -0.32, -1.29], [-0.27, -2.07, 0.16], [-1.15, 0.08, -3.31]]}, {"site": "O6", "mean": -3.02, "tensor": [[-3.6, -0.33, -1.78], [-0.06, -1.82, 0.6], [-2.06, 0.45, -3.66]]}], "infrared_active_frequencies_cm-1": [-109, 62, 85, 117, 123, 127, 133, 139, 140, 145, 146, 154, 182, 185, 186, 199, 200, 213, 227, 231, 234, 249, 258, 270, 272, 285, 287, 295, 300, 317, 325, 335, 339, 344, 348, 351, 355, 366, 371, 412, 414, 417, 421, 424, 427, 430, 439, 447, 462, 473, 475, 490, 498, 523, 523, 529, 531, 537, 542, 549, 568, 570, 572, 595, 749, 799, 833], "permittivity_that_each_adds": null, "other_optical_frequencies_cm-1": [-106, 85, 92, 92, 106, 115, 117, 121, 122, 124, 125, 133, 146, 150, 168, 177, 179, 184, 186, 190, 195, 198, 202, 205, 212, 222, 231, 235, 238, 238, 247, 255, 278, 279, 279, 283, 285, 289, 294, 296, 296, 309, 317, 319, 327, 330, 341, 345, 346, 355, 365, 368, 370, 378, 379, 386, 395, 408, 408, 410, 422, 432, 432, 432, 449, 454, 472, 479, 481, 482, 482, 483, 487, 487, 493, 497, 503, 514, 518, 518, 522, 522, 532, 532, 535, 542, 543, 548, 577, 578, 750, 758, 760, 764, 784, 793, 823, 832], "highest_polar_longitudinal_frequency_cm-1": 862}, "structure": {"cell": {"a": 16.378, "b": 7.613, "c": 5.265}, "sites": [["Y", "4c", 0.0167, 0.25, 0.4902], ["Y", "4c", 0.1864, 0.25, 0.0166], ["Ti", "4a", 0, 0, 0], ["Ti", "8d", 0.1662, 0.5074, 0.5046], ["O", "4c", 0.1546, 0.25, 0.6036], ["O", "4c", 0.33, 0.25, 0.9377], ["O", "4c", 0.492, 0.25, 0.587], ["O", "8d", 0.062, 0.5307, 0.6861], ["O", "8d", 0.0958, 0.0664, 0.2081], ["O", "8d", 0.242, 0.534, 0.7724]], "relaxed_in": "r²SCAN", "starting_structure": "a calculated one from the Materials Project"}, "ground_state": {"method": "r²SCAN", "program": "dft", "energy_above_hull_meV_per_atom": 52, "magnetic_order": "none"}, "notes_on_the_results": {"notes": ["The static permittivity is too unsure to count as a result. A vibration at Γ is imaginary, at 109i cm⁻¹, so in r²SCAN the crystal would distort, unless zero-point motion or heat holds it. The ions' response holds only at a minimum. Moving the atoms along the vibration at 109i cm⁻¹ would lower the space group to Pna2_1. From the electrons and the real vibrations alone, the static permittivity would be 142 along a, 122 along b and 101 along c, with a mean of 122. That leaves out a polar vibration that came out imaginary or at zero, so a real crystal's value may be far higher for a field along that vibration's dipole.", "The lowest optical vibration's kinetic energy is 84% Ti and 15% O, and the highest one's 97% O.", "By site, the lowest vibration's kinetic energy is 82% Ti1.", "The structure's symmetry forbids piezoelectricity."]}, "run_times": {"this_property": ["r²SCAN DFPT Γ-point phonons, permittivity and Born charges with their ground state (56 atoms, 24 k-points, further k-points of its own for the field's response): 7.1 min on 16 vCPUs (AMD EPYC)."]}}